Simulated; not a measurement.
{"formula": "In2Te3", "space_group": "C2/m", "property": "relaxed structure and formation energy", "method": {"name": "r²SCAN+rVV10", "program": "dft", "known_error": "On layered crystals in our tests, it missed measured formation enthalpies by 0.08 eV per atom and volumes by 1.9% on average. Its competing phases and elements may have used any of our builds. Put on one zero, their energies agreed within 0.13 meV per atom in nine of ten, but about one magnetic run in fifty ended in another state."}, "notes": ["A learned potential took the relaxation's first steps, and DFT finished it. No distortion of lower symmetry was looked for, except any that an order of spins or orbitals brings, so the crystal may be unstable against one.", "The values with spin–orbit coupling rest on a further run, with no atom moved. All the others leave it out.", "The hull is built from a list of measured and predicted phases of these elements, in the same method. Most of those were relaxed by a learned potential and then loosely by DFT, which in a few left the potential's cell as it was.", "A label such as In1 counts that element's sites, in the structure's order.", "The formation energy is relative to fcc In and trigonal Te.", "Without spin–orbit coupling, a narrow gap in r²SCAN+rVV10 of a compound of Sb, Te, Hg or Tl can be too wide as well as too narrow."], "caution": "Some of these results are doubtful; see the notes after them.", "values": {"formation_energy_eV_per_atom": -0.33, "energy_above_hull_meV_per_atom": 89, "cohesive_energy_eV_per_atom": 2.89, "band_gap_eV": 0.53, "gap_is_direct": true, "least_direct_gap_eV": 0.53, "density_g_per_cm3": 5.73, "volume_Å3_per_atom": 35.48, "magnetic_order": "none", "formation_energy_with_spin_orbit_eV_per_atom": -0.328, "band_gap_with_spin_orbit_eV": 0.49, "least_direct_gap_with_spin_orbit_eV": 0.49, "dimensions_of_bonding": 2, "is_polar": false, "nearest_neighbours_Å": {"In–Te": 2.8}, "neighbours": {"In1": "5 Te (2 at 2.80, 1 at 2.86 and 2 at 3.16 Å)", "In2": "4 Te (1 at 2.80, 2 at 2.83 and 1 at 2.88 Å) [InTe₄ tetrahedron, angles 99 to 122°]", "Te1": "3 In (2 at 2.83 and 1 at 2.88 Å)", "Te2": "4 In (1 at 2.80, 1 at 2.86 and 2 at 3.16 Å)", "Te3": "2 In at 2.80 Å (102° apart)"}, "shortest_distances_of_other_pairs_Å": {"In–In": 3.73}, "lowest_mixture_of_other_formulas": [{"formula": "In7Te10", "space_group": "R32", "share_of_atoms": 0.907, "formation_energy_eV_per_atom": -0.424, "structure_is_from": "the Materials Project"}, {"formula": "In2Te5", "space_group": "I4/m", "share_of_atoms": 0.093, "formation_energy_eV_per_atom": -0.309, "structure_is_by_analogy": true}], "energy_above_that_mixture_meV_per_atom": 83}, "measured": ["Measured on In2Te3 (F-43m): band gap 1.2 eV.", "Measured on In2Te3 (high-temperature, sphalerite, F-43m): band gap 1.04 eV (298 K).", "Measured on In2Te3 (α, F-43m): band gap 1.12 eV (thermal gap, Hall effect).", "Measured on In2Te3 (F-43m): cohesive energy 2.72 eV per atom (heats of formation).", "Measured on In2Te3 (F-43m): density 5.798 g/cm³ (X-ray).", "Measured on In2Te3 (β, sphalerite, F-43m): density 5.73 g/cm³.", "Measured on In2Te3 (F-43m): density 5.8 g/cm³.", "Measured on In2Te3 (ZnS type, F-43m): formation enthalpy -199 kJ/mol, or -0.412 eV/atom (298 K).", "Measured on In2Te3 (β, F-43m): formation enthalpy -199 kJ/mol.", "Measured on In2Te3 (F-43m): formation enthalpy -47.4 kcal/mol (298 K, combustion calorimetry).", "Measured on In2Te3 (F-43m): smallest direct gap 1.14 eV (298 K).", "Measured on In2Te3 (F-43m): volume 35.18 Å³/atom (diffraction)."], "structure": {"cell": {"a": 15.376, "b": 4.34, "c": 10.942, "beta": 103.66}, "sites": [["In", "4i", 0.1497, 0, 0.3879], ["In", "4i", 0.3041, 0, 0.1353], ["Te", "4i", 0.1253, 0, 0.9773], ["Te", "4i", 0.3372, 0, 0.3981], ["Te", "4i", 0.4333, 0, 0.7541]], "relaxed_in": "r²SCAN+rVV10", "before_relaxation": {"source": "a calculated one from the Alexandria database", "space_group": "C2/m", "cell": {"a": 15.938, "b": 4.405, "c": 11.033, "beta": 104.04}, "sites": [["In", "4i", 0.1518, 0, 0.384], ["In", "4i", 0.3048, 0, 0.1345], ["Te", "4i", 0.1275, 0, 0.9795], ["Te", "4i", 0.3347, 0, 0.3988], ["Te", "4i", 0.4339, 0, 0.7531]]}}, "notes_on_the_results": {"notes": ["With a gap as narrow as this crystal's, r²SCAN+rVV10 can put the wrong valley lowest, as it does in Ge.", "Through its 5 Te, In1 shares edges with 4 In, and corners with 3 In (In–Te–In 91 to 136°). Through its 4 Te, In2 shares edges with 2 In, and corners with 5 In (In–Te–In 91 to 136°).", "The strongest bonds, judged by their lengths, form layers, and the shortest contact between those is In–Te at 3.93 Å.", "The crystal lies 89 meV per atom above another structure of this formula, one from our own calculations in space group Cc. That structure has a formation energy of −0.420 eV per atom and 36.0 Å³ per atom, and is listed with 10 atoms in its primitive cell. On its own mesh of k-points, that structure's gap is 1.0 eV in r²SCAN+rVV10 (a full calculation, which looks between those k-points, may find it up to 1 eV narrower, or closed).", "No moments survive from a start with parallel spins.", "The band gap is direct, at Γ."]}, "run_times": {"relaxation_and_ground_state": ["The learned potential PET-MAD, first guess at the structure, which DFT may not use (10 atoms): 8 s on 4 vCPUs (AMD EPYC).", "r²SCAN+rVV10 single point, 2 runs (10 atoms, 36 k-points): 15 s and 23 s (spin-polarised) on 4 vCPUs (Intel Xeon).", "r²SCAN+rVV10 relaxation, 2 runs (10 atoms): 25 s (60 k-points, 9 steps) and 28 s (120 k-points, 2 steps) on 16 vCPUs (Intel Xeon).", "r²SCAN+rVV10 single point with band energies, 2 runs (10 atoms, 60 k-points): 7 s (bands at 31 k-points) and 13 s (bands at 132 k-points) on 16 vCPUs (Intel Xeon).", "r²SCAN+rVV10 single point with band energies (10 atoms, 60 k-points, bands at 17 k-points): 18 s on 4 vCPUs (Intel Xeon).", "r²SCAN+rVV10+SOC single point with band energies (10 atoms, 36 k-points, bands at 11 k-points): 15 s on 16 vCPUs (Intel Xeon).", "Together these used 28 vCPU-minutes."]}}